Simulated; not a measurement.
{"formula": "Cu(BF4)2", "space_group": "C2/m", "property": "band gap and magnetic moments under pressure", "method": {"name": "r²SCAN+rVV10, from cells of slightly less and more volume with the shape and atoms relaxed, at 0 K", "program": "dft", "known_error": "In our tests of r²SCAN on nine mostly stiff crystals without moments, the gap's dE/d ln V was on average 1.0 eV from the measured one and its dE/dP 7 meV per GPa, though a soft crystal's error per GPa can be many times that, and those tests say nothing of a magnet's slopes."}, "notes": ["Its molecules, chains or layers are only weakly bound to one another, so the modulus, and any slope per GPa, is rough.", "The remaining notes are on the crystal's structure and ground state.", "Without a U, the gap in r²SCAN+rVV10 of a compound with moments on an open d shell can be several times too narrow.", "r²SCAN+rVV10 can choose the wrong magnetic order, or give one to a crystal that really has none."], "caution": "Some of these results are doubtful; see the notes after them.", "structure": {"cell": {"a": 9.412, "b": 5.892, "c": 4.588, "beta": 103.91}, "sites": [["Cu", "2a", 0, 0, 0], ["B", "4i", 0.1964, 0, 0.6625], ["F", "4i", 0.1615, 0, 0.3334], ["F", "4i", 0.3426, 0, 0.7597], ["F", "8j", 0.1263, 0.1887, 0.7554]], "relaxed_in": "r²SCAN+rVV10", "starting_structure": "a calculated one from the Alexandria database"}, "values": {"gap_slope_with_pressure_meV_per_GPa": 0.5, "gap_slope_with_log_volume_eV": -0.01, "least_direct_gap_slope_with_log_volume_eV": -0.02, "log_moment_slope_with_log_volume": 0.01, "hydrostatic_bulk_modulus_GPa": 16.3}, "ground_state": {"method": "r²SCAN+rVV10", "program": "dft", "energy_above_hull_meV_per_atom": 38, "band_gap_eV": 1.34, "magnetic_order": "antiferromagnetic"}, "notes_on_the_results": {"notes": ["With 2% less and more volume (steps of 0.02 in ln V), and the shape and atoms relaxed, in the same magnetic order, the pressure changes by +0.36 and −0.29 GPa, which is a bulk modulus of 16.3 GPa. Each 1% of volume changes a by 0.33%, b by 0.67% and c by −0.05%, and the angles too.", "The r²SCAN+rVV10 gap changes by 0 meV when squeezed and by 0 meV when stretched, so dE/d ln V is −0.01 eV and dE/dP is 0.5 meV per GPa.", "The gap stays direct, so the least direct gap has nearly the same slope.", "The integral of the spin density's size, which is 0.10 μB per atom, changes by −0.03% when squeezed and by +0.02% when stretched, so d ln m/d ln V is 0.01.", "A small strain leads to a lower energy, so the structure may be unstable, and these results are for it with its symmetry kept.", "A slope of under 1 eV in the volume is within the method's error, so even its sign is unsure."]}, "run_times": {"this_property": ["r²SCAN+rVV10 relaxation in a fixed cell, 9 runs (22 atoms, 192 k-points, spin-polarised): from 24 s (1 step) to 68 s (4 steps) on 16 vCPUs (Intel Xeon), summing to 6.0 min.", "r²SCAN+rVV10 single point with band energies, 3 runs (22 atoms, 192 k-points, spin-polarised): from 23 s (bands at 36 k-points) to 28 s (bands at 38 k-points) on 16 vCPUs (Intel Xeon), summing to 76 s.", "Together these used 1.9 vCPU-hours."]}}